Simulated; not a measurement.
{"formula": "Pd3Au2In8", "space_group": "Cmmm", "property": "orbital make-up of the electronic states", "method": {"name": "r²SCAN, with Löwdin's projections of the states", "program": "our DFT code", "known_error": "In our tests on 61 crystals, our DFT code and VASP agreed within 0.05 eV on a centre and 1 point on a share nine times in ten, but another choice of orbitals often changes a share by 10 to 60% of itself, and typically moves a centre by 0.1 eV, or by 0.3 for an early metal's d and 0.7 for a metal's p."}, "notes": ["Our DFT code projects the states on free atoms' orbitals, made orthogonal by Löwdin's method, and our own script averages over energy, so counts and shares are approximate.", "A shell's centre is the mean energy of the middle 80% of its filled states, over all its element's atoms, and its marks are the means around their 10% and 90% points. Its count includes its share of the bonds, so a formally empty shell has one too.", "Energies are from the Fermi level, and states are counted down to −12 eV, or −17 for In 5s and In 5p. A shell may have gaps between its marks, so its centre is a mean and needn't be a level. Weight in a distant band can pull a mark far out, and the centre too.", "Densities of states are of both spins, and are converged to about 5%, except beside narrow peaks and in dips. Those at the Fermi level are averaged over about 0.1 eV, so beside a steep edge they take in its tail.", "The rest of the states lies in shells that aren't named, such as most elements' outer s, or in no orbital, as between the atoms. Most metals' empty p shells aren't projected on, so their neighbours' counts and shares take in part of that weight.", "These states are calculated without spin–orbit coupling, which would split Au 5d and In 5p."], "structure": {"cell": {"a": 9.179, "b": 13.165, "c": 4.577}, "sites": [["Pd", "2a", 0, 0, 0], ["Pd", "4h", 0.2469, 0, 0.5], ["Au", "4i", 0, 0.2535, 0], ["In", "4j", 0, 0.1277, 0.5], ["In", "4j", 0, 0.382, 0.5], ["In", "8p", 0.246, 0.3771, 0]], "relaxed_in": "r²SCAN", "starting_structure": "a calculated one from the Alexandria database"}, "values": {"filled_shells": {"Pd 4d": {"electrons_per_atom": 9.4, "centre_eV": -3.44, "lower_mark_eV": -4.9, "upper_mark_eV": -2.1}, "Au 5d": {"electrons_per_atom": 9.5, "centre_eV": -5.45, "lower_mark_eV": -6.5, "upper_mark_eV": -4.2}, "In 5s": {"electrons_per_atom": 1.1, "centre_eV": -5.96, "lower_mark_eV": -8.9, "upper_mark_eV": -1.4}, "In 5p": {"electrons_per_atom": 2.0, "centre_eV": -3.64, "lower_mark_eV": -7.7, "upper_mark_eV": -0.6}}, "states_at_the_fermi_level_per_eV_per_atom": 0.32, "mean_states_per_eV_per_atom_in_ranges_from_the_fermi_level": {"−1.5 to 0 eV": 0.35, "−0.3 to 0 eV": 0.33, "0 to 0.3 eV": 0.33, "0 to 1.5 eV": 0.31}, "shares_at_the_fermi_level_percent": {"In 5p": 58, "In 5s": 18, "Pd 4d": 14, "Au 5d": 4, "the rest": 7}, "states_at_the_fermi_level_per_eV_per_atom_of_its_element": {"Pd 4d": 0.19, "Au 5d": 0.076, "In 5s": 0.093, "In 5p": 0.3}}, "ground_state": {"method": "r²SCAN", "program": "our DFT code", "energy_above_hull_meV_per_atom": 38, "magnetic_order": "none"}, "notes_on_the_results": {"notes": ["Within 1.5 eV of the Fermi level the density of states, per eV and atom and averaged over about 0.1 eV, is highest (0.40) at the lower end of that range. Within 1.5 eV of the Fermi level it is lowest (0.27) at +0.70 eV."]}, "run_times": {"this_property": ["Our DFT code, r²SCAN single point with density of states (13 atoms, 200 k-points, 1,134-point k-mesh for the density of states): 39 s on 16 vCPUs (AMD EPYC)."]}}